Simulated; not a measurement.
{"formula": "RuPt", "space_group": "R-3m", "property": "optical response and colour of a metal", "method": {"name": "r²SCAN", "program": "dft", "known_error": "In our tests on 21 metals, its reflectance near 633 nm missed the measured one by 4 percentage points in the median, but by 19 to 28 in copper, TiN and AuAl₂, and in an earlier test by 38 in VN."}, "notes": ["The spectrum is that of independent particles, without local fields or spin–orbit coupling. The free electrons' damping isn't calculated, but taken as 0.1 eV. The transitions between bands are smeared by 0.1 eV, and their lifetimes, which would smooth peaks and dips, are left out.", "A reflectance is a flat surface's at normal incidence, and the colour is that of its mirror reflection in daylight. They and ε are means over polarisations. The film is free-standing and has that mean ε, and the sunlight is AM1.5G. The sphere is far smaller than the wavelength, and a value for a range is a mean over photon energy.", "The lowest plasmon is taken as the first energy at which ε₁ rises through zero with an ε₂ under 2, or under 5 if that zero is sharp."], "caution": "The crystal's structure or ground state is in some doubt; see the notes after the results.", "values": {"unscreened_plasma_energy_of_free_electrons_eV": 7.86, "least_unscreened_plasma_energy_over_polarisations_eV": 5.11, "polarisation_of_plasmon_and_onset": "across c", "lowest_plasmon_eV": null, "interband_onset_eV": null, "reflectance_percent": {"450 nm": 74, "550 nm": 78, "633 nm": 81, "650 nm": 81}, "permittivity_at_633_nm": {"ε1": -36, "ε2": 36}, "interband_ε2": {"0.5 eV": 171, "0.75 eV": 108, "1 eV": 63, "1.25 eV": 62, "1.5 eV": 74, "2 eV": 33, "3 eV": 18, "5 eV": 5.2}, "plasmonic_quality_−ε1/ε2_at_633_nm": 1.0, "colour_CIELAB": {"L*": 91, "a*": 1, "b*": 3, "C*": 4}, "sunlight_absorbed_by_an_opaque_piece_percent": 20, "daylight_through_a_10_nm_film_percent": 10, "width_of_hyperbolic_range_eV": 0.0, "absorption_of_a_small_sphere_in_water_um2_per_um3": {"400 to 700 nm": 6.9, "700 to 1350 nm": 1.6}, "mean_interband_ε2_from_800_to_2500_nm": 87}, "structure": {"cell": {"a": 2.717, "c": 27.117}, "sites": [["Ru", "6c", 0, 0, 0.1292], ["Pt", "6c", 0, 0, 0.3778]], "relaxed_in": "r²SCAN", "starting_structure": "a calculated one from the Alexandria database"}, "ground_state": {"method": "r²SCAN", "program": "dft", "energy_above_hull_meV_per_atom": 26, "magnetic_order": "none"}, "notes_on_the_results": {"notes": ["The free electrons' plasma energy is 7.86 eV (8.9 across c and 5.1 along c). The plasmon is given for light polarised across c, where the crystal conducts best. That polarisation's ε₁ first rises through zero at 9.44 eV, but with an ε₂ of 3.1 that is too damped to count as a plasmon. With such a loss a zero counts only if its width is under a fifth of its energy, and this one's width is more than that energy. That polarisation has no plasmon up to 24 eV.", "For light polarised across c, the ε₂ of the transitions between bands is already over 1 at 0.3 eV, the lowest energy that is looked at, so no onset is given.", "The absorption of a small sphere of it in water has no strong, clear peak between 0.5 and 5 eV, but rises to 66 μm² per μm³ by 5 eV. The sphere's plasmon needs ε₁ near −3.5 and a small ε₂.", "From 1.19 eV to 1.42 eV, ε₁ is negative for one polarisation and positive for another. But to count as hyperbolic it has to be larger in size than ε₂ in both, and no such range is 0.05 eV wide. Within that stretch it comes nearest at 1.29 eV, where ε is −40 + 65i across c and 9.8 + 75i along c.", "The remaining notes are on the crystal's structure and ground state.", "The crystal lies 26 meV per atom above another structure of this formula, one from Alexandria in space group P4/nmm."]}, "run_times": {"this_property": ["r²SCAN single point with independent-particle optics (4 atoms, 1,024 k-points, 77 bands, k·p interpolation between the k-points): 34 s on 4 vCPUs (Intel Xeon)."]}}